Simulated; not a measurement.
{"formula": "EuAuIn2", "space_group": "Cmcm", "property": "plasma frequency and Fermi velocity", "method": {"name": "r²SCAN", "program": "The DFT code and BoltzTraP2 26.3.1", "known_error": "In our tests on 28 metals, its plasma frequencies missed the measured ones by 13% in the median and were mostly too high, most of all in the magnets Fe and FeSn, at 1.7 and 2.6 times the measured."}, "notes": ["BoltzTraP2 interpolated the bands from 1225 irreducible k-points. The sums over the Fermi surface are at 300 K, without spin–orbit coupling. The plasma frequency is Drude's, unscreened. All electrons are taken to have one mean free path λ, which isn't calculated. Correlations that make electrons heavier are left out.", "These are the figures of the magnetic order that is given, and can change much with that order.", "The remaining notes are on the crystal's structure and ground state.", "r²SCAN puts Eu's filled 4f levels too high, which narrows the gap of a compound of divalent Eu or closes it, and its volume can be 5% too small.", "r²SCAN can choose the wrong magnetic order in a metal."], "caution": "The crystal's structure or ground state is in some doubt; see the notes after the results.", "values": {"plasma_frequency_eV": 3.54, "rms_fermi_velocity_1e5_m_per_s": 5.08, "resistivity_times_mean_free_path_1e-16_ohm_m2": 22.2, "lowest_plasma_frequency_eV": 3.21, "highest_plasma_frequency_eV": 4.08, "resistivity_times_mean_free_path_along_best_axis_1e-16_ohm_m2": 16.6, "resistivity_times_mean_free_path_along_worst_axis_1e-16_ohm_m2": 28.3, "spin_polarisation_of_current_percent": -31}, "structure": {"cell": {"a": 4.683, "b": 11.093, "c": 7.542}, "sites": [["Eu", "4c", 0, 0.077, 0.25], ["Au", "4c", 0, 0.7903, 0.25], ["In", "8f", 0, 0.3647, 0.0516]], "relaxed_in": "r²SCAN", "starting_structure": "a measured one from the Crystallography Open Database"}, "ground_state": {"method": "r²SCAN", "program": "dft", "energy_above_hull_meV_per_atom": 0, "magnetic_order": "ferromagnetic", "kind_of_order_is_decided_in_this_method": false}, "notes_on_the_results": {"notes": ["The plasma frequency is 4.08 eV along a, 3.24 along c and 3.21 along b, with a root mean square of 3.54.", "The resistivity times λ is 16.6 × 10⁻¹⁶ Ω m² along a, 25.4 along b and 28.3 along c, with a harmonic mean of 22.2.", "The mean plasma frequency is 2.08 eV for the majority spin and 2.86 eV for the minority spin, which add in squares. In these sums the two spins have 0.27 and 0.19 states per eV and atom, with root-mean-square velocities of 3.91 and 6.39 × 10⁵ m/s. With one relaxation time, the current's spin polarisation is 31%, in favour of the minority spin.", "The remaining notes are on the crystal's structure and ground state.", "The magnetic order is undecided, since the lowest states are too close to rank with confidence.", "Spin–orbit coupling takes the ground state's density of states at the Fermi level from 0.47 to 0.79 per eV per atom. So large a change may come from a sharp peak, and is then unreliable."]}, "run_times": {"this_property": ["r²SCAN single point with band energies, 9 runs (8 atoms, 540 k-points, spin-polarised): from 19 s (bands at 78 k-points) to 52 s (bands at 408 k-points) on 16 vCPUs, summing to 5.7 min.", "BoltzTraP2, band interpolation and Boltzmann transport, 4 runs (8 atoms, 22 bands): from 17 s (78 irreducible k-points) to 26 s (1,225 irreducible k-points) on 4 vCPUs (AMD EPYC), summing to 84 s.", "Together these used 97 vCPU-minutes."]}}